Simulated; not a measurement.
{"formula": "MgRh2PdB", "space_group": "P4/mmm", "property": "relaxed structure and formation energy", "method": {"name": "r²SCAN", "program": "dft", "known_error": "On alloys and other crystals with few anions or none in our tests, it missed measured formation enthalpies by 0.05 eV per atom and volumes by 1.5% on average. Its competing phases and elements may have used any of our builds. Put on one zero, their energies agreed within 0.13 meV per atom in nine of ten, but about one magnetic run in fifty ended in another state."}, "notes": ["A learned potential took the relaxation's first steps, and DFT finished it. No distortion of lower symmetry was looked for, except any that an order of spins or orbitals brings, so the crystal may be unstable against one.", "The hull is built from a list of measured and predicted phases of these elements, in the same method. Most of those were relaxed by a learned potential and then loosely by DFT, which in a few left the potential's cell as it was.", "In our tests the cohesive energies of 22 transition metals missed by 0.4 eV per atom on average, and a compound carries its elements' errors in proportion.", "The states at the Fermi level are averaged over about 0.1 eV.", "Our list of phases has no other structure of this formula, so none was compared."], "caution": "Some of these results are doubtful; see the notes after them.", "values": {"formation_energy_eV_per_atom": -0.429, "energy_above_hull_meV_per_atom": 90, "cohesive_energy_eV_per_atom": 5.01, "band_gap_eV": 0.0, "states_at_fermi_level_per_eV_per_atom": 0.63, "unenhanced_sommerfeld_coefficient_mJ_per_K2_per_mol_of_atoms": 1.49, "density_g_per_cm3": 8.38, "volume_Å3_per_atom": 13.77, "magnetic_order": "ferromagnetic", "kind_of_order_is_decided_in_this_method": false, "net_moment_μB_per_formula_unit": 0.67, "dimensions_of_bonding": 3, "is_polar": false, "nearest_neighbours_Å": {"Rh–B": 2.04, "Pd–B": 2.06, "Mg–Pd": 2.89}, "neighbours": {"Mg": "4 Pd at 2.89 Å and 8 Rh at 2.90 Å [cuboctahedron]", "Rh": "2 B at 2.04 Å (180° apart), 4 Rh at 2.89 Å, 4 Mg at 2.90 Å and 4 Pd at 2.90 Å", "Pd": "2 B at 2.06 Å (180° apart), 4 Mg at 2.89 Å and 8 Rh at 2.90 Å", "B": "4 Rh at 2.04 Å and 2 Pd at 2.06 Å [BRh₄Pd₂ octahedron]"}, "lowest_mixture_of_other_formulas": [{"formula": "Mg2Rh5B3", "space_group": "P4/mbm", "share_of_atoms": 0.467, "formation_energy_eV_per_atom": -0.557, "structure_is_by_analogy": true}, {"formula": "Mg2Pd6B", "space_group": "Fm-3m", "share_of_atoms": 0.3, "formation_energy_eV_per_atom": -0.598, "structure_is_from": "Alexandria"}, {"formula": "Mg3Rh5B2", "space_group": "P4/mbm", "share_of_atoms": 0.133, "formation_energy_eV_per_atom": -0.598, "structure_is_from": "the Materials Project"}, {"formula": "Rh", "share_of_atoms": 0.1}], "energy_above_that_mixture_meV_per_atom": 90}, "structure": {"cell": {"a": 4.085, "c": 4.124}, "sites": [["Mg", "1a", 0, 0, 0], ["Rh", "2e", 0, 0.5, 0.5], ["Pd", "1c", 0.5, 0.5, 0], ["B", "1d", 0.5, 0.5, 0.5]], "relaxed_in": "r²SCAN", "before_relaxation": {"source": "a calculated one from the Alexandria database", "space_group": "P4/mmm", "cell": {"a": 4.117, "c": 4.167}, "sites": [["Mg", "1a", 0, 0, 0], ["Rh", "2e", 0, 0.5, 0.5], ["Pd", "1c", 0.5, 0.5, 0], ["B", "1d", 0.5, 0.5, 0.5]]}}, "notes_on_the_results": {"notes": ["The formation energy is relative to hcp Mg, fcc Rh, fcc Pd (ferromagnetic in r²SCAN, unlike the real metal; the moments lower that metal by about 10 meV per Pd atom) and α-rhombohedral B.", "The magnetic order is undecided, since the lowest states are too close to rank with confidence. DFT often gives a metal weak moments that the real one lacks, so this one's may not be real."]}, "run_times": {"relaxation_and_ground_state": ["The learned potential PET-MAD, first guess at the structure, which DFT may not use (5 atoms): 14 s on 4 vCPUs (Intel Xeon).", "r²SCAN single point, 19 runs: from 5 s (5 atoms, 432 k-points, light settings) to 38 s (10 atoms, 216 k-points, spin-polarised, light settings) on 4 vCPUs, summing to 5.0 min.", "r²SCAN single point (10 atoms, 6×6×6 k-mesh, spin-polarised, light settings): 9 s on 16 vCPUs (AMD EPYC).", "r²SCAN relaxation, 2 runs (5 atoms): 13 s (1,296 k-points, 4 steps) and 15 s (588 k-points, 6 steps) on 4 vCPUs.", "r²SCAN relaxation (5 atoms, 1,296 k-points, spin-polarised, 4 steps): 10 s on 16 vCPUs (Intel Xeon).", "r²SCAN single point with band energies (5 atoms, 1,296 k-points, bands at 283 k-points, spin-polarised): 11 s on 16 vCPUs (AMD EPYC).", "Together these used 31 vCPU-minutes."]}}